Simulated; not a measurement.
{"material": "amorphous Y₀.₈Sr₀.₂O₁.₀₂N₀.₂₅ on GaN", "family": "amorphous insulators on GaN and silicon carbide", "design": {"channel": "GaN", "host": "Y", "guest": "Sr", "share": 0.2, "nitrogen": 0.2}, "what": "one periodic stack of partly crystallised Y₀.₈Sr₀.₂O₁.₀₂N₀.₂₅ and GaN(0001), with two interfaces", "formula": "Ga120Sr9Y37H18N133O54", "method": "Quenched from the melt with the learned potential PET-MAD, and partly relaxed in r²SCAN with the channel's inner planes held. The barriers use this stack's line-up, HSE06 edges for the channel, and dielectric-dependent PBE0 edges for the vibrating glass. The channel is two mirrored halves, whose backs are capped with hydrogen and face each other across a gap.", "check_against_measurements": {"summary": "Barriers for holes were compared with 18 photoemission values from three groups, mostly of simple oxides on GaN. A change of insulator within one group's values was 0.63 eV off, against 1.03 eV for predicting no change, but among the metal oxides alone it was hardly better than predicting no change. Barriers for electrons failed the same check (1.6 eV off, no better than no change), and oxynitrides, the interface's own dipole and the other properties are unchecked.", "properties": {"barrier for holes": {"bar": "missed, with an error in a change of 0.63 eV, where 0.5 was allowed and predicting no change gives 1.03", "least_change_taken_as_resolved": "0.65 eV"}}, "failed": {"barrier for electrons": "an error in a change of 1.63 eV, against a bar of 0.50 and 1.60 for predicting no change"}}, "known_limit": "Against 12 measured cases on GaN and SiC, ten of this method's conduction edges were within about 0.8 eV, as often high as low. MgO's was about 3 eV too low, and that of an oxide of Al and Ti 1.5 eV too high. So a change in the barrier for electrons between insulators was no better than predicting none.", "caveats": ["By our own rule, a cell is partly crystallised if its cations' strongest Bragg peak is over half a perfect crystal's. Glassy ones have 0.15 to 0.4 of it, and some lie between.", "The hybrid's gaps of these glasses can miss those of real films by about 2 eV either way. Silica's is 9.9 eV against a measured 8.9 (Afanas'ev and Stesmans, 2000), and MgO's barriers on GaN are 2.3 eV for holes and 0.1 for electrons, against a measured 1.2 and 2.8 (Supardan and colleagues, 2019)."], "quench_ps": 13.8, "partly_crystallised": true, "strongest_bragg_peak_of_the_cations": 0.532, "barriers_ev": {"electrons": 0.331, "holes": 0.114}, "r2scan_gap_at_one_k_point_ev": 0.074, "largest_force_left_ev_angstrom": 0.187, "structure_from_learned_potential": {"lattice_angstrom": [[9.567, 5.524, 0.0], [-9.567, 5.524, 0.0], [0.0, 0.0, 48.464]], "sites_fractional": [["Ga", 0.9963, 0.4974, 0.5814], ["Ga", 0.1729, 0.8368, 0.5798], ["Ga", 0.9988, 0.0155, 0.5791], ["Ga", 0.1808, 0.3443, 0.5792], ["Ga", 0.331, 0.6716, 0.5665], ["Ga", 0.3265, 0.1608, 0.577], ["Ga", 0.5097, 0.5117, 0.5785], ["Ga", 0.6655, 0.8342, 0.5797], ["Ga", 0.5036, 0.0048, 0.5785], ["Ga", 0.6562, 0.335, 0.5797], ["Ga", 0.846, 0.6836, 0.5819], ["Ga", 0.8281, 0.1708, 0.5774], ["N", 0.1584, 0.6635, 0.5652], ["N", 0.3356, 0.9994, 0.565], ["N", 0.1676, 0.1743, 0.565], ["N", 0.3419, 0.5088, 0.5645], ["N", 0.5019, 0.8374, 0.5647], ["N", 0.4925, 0.3364, 0.5657], ["N", 0.6771, 0.6746, 0.5662], ["N", 0.8265, 0.0018, 0.5654], ["N", 0.6636, 0.174, 0.5648], ["N", 0.8326, 0.5058, 0.5688], ["N", 0.0092, 0.8476, 0.5673], ["N", 0.006, 0.3373, 0.5673], ["Ga", 0.1612, 0.666, 0.5239], ["Ga", 0.3336, 0.9996, 0.5249], ["Ga", 0.1664, 0.167, 0.5249], ["Ga", 0.3343, 0.4972, 0.5237], ["Ga", 0.5045, 0.8377, 0.5237], ["Ga", 0.4993, 0.3334, 0.5252], ["Ga", 0.6689, 0.668, 0.5256], ["Ga", 0.8328, 0.0002, 0.5252], ["Ga", 0.6662, 0.1681, 0.5249], ["Ga", 0.8327, 0.5009, 0.5266], ["Ga", 0.0007, 0.8353, 0.5262], ["Ga", 0.0011, 0.3341, 0.5259], ["N", 0.0, 0.5, 0.5121], ["N", 0.1667, 0.8333, 0.5121], ["N", 0.0, 0.0, 0.5121], ["N", 0.1667, 0.3333, 0.5121], ["N", 0.3333, 0.6667, 0.5121], ["N", 0.3333, 0.1667, 0.5121], ["N", 0.5, 0.5, 0.5121], ["N", 0.6667, 0.8333, 0.5121], ["N", 0.5, 0.0, 0.5121], ["N", 0.6667, 0.3333, 0.5121], ["N", 0.8333, 0.6667, 0.5121], ["N", 0.8333, 0.1667, 0.5121], ["Ga", 0.0, 0.5, 0.4718], ["Ga", 0.1667, 0.8333, 0.4718], ["Ga", 0.0, 0.0, 0.4718], ["Ga", 0.1667, 0.3333, 0.4718], ["Ga", 0.3333, 0.6667, 0.4718], ["Ga", 0.3333, 0.1667, 0.4718], ["Ga", 0.5, 0.5, 0.4718], ["Ga", 0.6667, 0.8333, 0.4718], ["Ga", 0.5, 0.0, 0.4718], ["Ga", 0.6667, 0.3333, 0.4718], ["Ga", 0.8333, 0.6667, 0.4718], ["Ga", 0.8333, 0.1667, 0.4718], ["N", 0.1667, 0.6667, 0.4586], ["N", 0.3333, 1.0, 0.4586], ["N", 0.1667, 0.1667, 0.4586], ["N", 0.3333, 0.5, 0.4586], ["N", 0.5, 0.8333, 0.4586], ["N", 0.5, 0.3333, 0.4586], ["N", 0.6667, 0.6667, 0.4586], ["N", 0.8333, 1.0, 0.4586], ["N", 0.6667, 0.1667, 0.4586], ["N", 0.8333, 0.5, 0.4586], ["N", 0.0, 0.8333, 0.4586], ["N", 1.0, 0.3333, 0.4586], ["Ga", 0.1667, 0.6667, 0.4182], ["Ga", 0.3333, 1.0, 0.4182], ["Ga", 0.1667, 0.1667, 0.4182], ["Ga", 0.3333, 0.5, 0.4182], ["Ga", 0.5, 0.8333, 0.4182], ["Ga", 0.5, 0.3333, 0.4182], ["Ga", 0.6667, 0.6667, 0.4182], ["Ga", 0.8333, 1.0, 0.4182], ["Ga", 0.6667, 0.1667, 0.4182], ["Ga", 0.8333, 0.5, 0.4182], ["Ga", 0.0, 0.8333, 0.4182], ["Ga", 1.0, 0.3333, 0.4182], ["N", 0.0, 0.5, 0.405], ["N", 0.1667, 0.8333, 0.405], ["N", 0.0, 0.0, 0.405], ["N", 0.1667, 0.3333, 0.405], ["N", 0.3333, 0.6667, 0.405], ["N", 0.3333, 0.1667, 0.405], ["N", 0.5, 0.5, 0.405], ["N", 0.6667, 0.8333, 0.405], ["N", 0.5, 0.0, 0.405], ["N", 0.6667, 0.3333, 0.405], ["N", 0.8333, 0.6667, 0.405], ["N", 0.8333, 0.1667, 0.405], ["Ga", 0.0, 0.5, 0.3646], ["Ga", 0.1667, 0.8333, 0.3646], ["Ga", 0.0, 0.0, 0.3646], ["Ga", 0.1667, 0.3333, 0.3646], ["Ga", 0.3333, 0.6667, 0.3646], ["Ga", 0.3333, 0.1667, 0.3646], ["Ga", 0.5, 0.5, 0.3646], ["Ga", 0.6667, 0.8333, 0.3646], ["Ga", 0.5, 0.0, 0.3646], ["Ga", 0.6667, 0.3333, 0.3646], ["Ga", 0.8333, 0.6667, 0.3646], ["Ga", 0.8333, 0.1667, 0.3646], ["N", 0.1667, 0.6667, 0.3514], ["N", 0.3333, 1.0, 0.3514], ["N", 0.1667, 0.1667, 0.3514], ["N", 0.3333, 0.5, 0.3514], ["N", 0.5, 0.8333, 0.3514], ["N", 0.5, 0.3333, 0.3514], ["N", 0.6667, 0.6667, 0.3514], ["N", 0.8333, 1.0, 0.3514], ["N", 0.6667, 0.1667, 0.3514], ["N", 0.8333, 0.5, 0.3514], ["N", 0.0, 0.8333, 0.3514], ["N", 1.0, 0.3333, 0.3514], ["H", 0.3333, 1.0, 0.3303], ["H", 0.1667, 0.1667, 0.3303], ["H", 0.3333, 0.5, 0.3303], ["H", 0.5, 0.8333, 0.3303], ["H", 0.6667, 0.6667, 0.3303], ["H", 0.6667, 0.1667, 0.3303], ["H", 0.8333, 0.5, 0.3303], ["H", 0.0, 0.8333, 0.3303], ["H", 1.0, 0.3333, 0.3303], ["Ga", 0.0073, 0.4992, 0.9991], ["Ga", 0.1668, 0.8436, 0.9996], ["Ga", 0.9993, 0.9966, 0.0078], ["Ga", 0.1595, 0.3173, 0.9982], ["Ga", 0.332, 0.6628, 0.0088], ["Ga", 0.3579, 0.1735, 0.9991], ["Ga", 0.4983, 0.5119, 0.9988], ["Ga", 0.6818, 0.8363, 0.9987], ["Ga", 0.4988, 0.9879, 0.9993], ["Ga", 0.6414, 0.3159, 0.9997], ["Ga", 0.8237, 0.645, 0.9983], ["Ga", 0.8291, 0.1765, 0.9982], ["N", 0.1676, 0.6744, 0.0133], ["N", 0.3383, 0.9987, 0.0134], ["N", 0.176, 0.1598, 0.0124], ["N", 0.321, 0.489, 0.0137], ["N", 0.5082, 0.8272, 0.0136], ["N", 0.4992, 0.3483, 0.0153], ["N", 0.6729, 0.6689, 0.013], ["N", 0.837, 0.0104, 0.0132], ["N", 0.6584, 0.1582, 0.0133], ["N", 0.8293, 0.4831, 0.0117], ["N", 0.9902, 0.8221, 0.0127], ["N", 0.0013, 0.3301, 0.0125], ["Ga", 0.1645, 0.6674, 0.0544], ["Ga", 0.3344, 0.0003, 0.0536], ["Ga", 0.1706, 0.1684, 0.0539], ["Ga", 0.3324, 0.496, 0.0544], ["Ga", 0.5034, 0.8352, 0.0545], ["Ga", 0.5005, 0.3356, 0.0544], ["Ga", 0.6676, 0.6666, 0.0532], ["Ga", 0.8317, 0.0017, 0.0542], ["Ga", 0.666, 0.1661, 0.0535], ["Ga", 0.8322, 0.4971, 0.0528], ["Ga", 0.9982, 0.8294, 0.0542], ["Ga", 0.0001, 0.3326, 0.0531], ["N", 0.0, 0.5, 0.0668], ["N", 0.1667, 0.8333, 0.0668], ["N", 0.0, 0.0, 0.0668], ["N", 0.1667, 0.3333, 0.0668], ["N", 0.3333, 0.6667, 0.0668], ["N", 0.3333, 0.1667, 0.0668], ["N", 0.5, 0.5, 0.0668], ["N", 0.6667, 0.8333, 0.0668], ["N", 0.5, 0.0, 0.0668], ["N", 0.6667, 0.3333, 0.0668], ["N", 0.8333, 0.6667, 0.0668], ["N", 0.8333, 0.1667, 0.0668], ["Ga", 0.0, 0.5, 0.1072], ["Ga", 0.1667, 0.8333, 0.1072], ["Ga", 0.0, 0.0, 0.1072], ["Ga", 0.1667, 0.3333, 0.1072], ["Ga", 0.3333, 0.6667, 0.1072], ["Ga", 0.3333, 0.1667, 0.1072], ["Ga", 0.5, 0.5, 0.1072], ["Ga", 0.6667, 0.8333, 0.1072], ["Ga", 0.5, 0.0, 0.1072], ["Ga", 0.6667, 0.3333, 0.1072], ["Ga", 0.8333, 0.6667, 0.1072], ["Ga", 0.8333, 0.1667, 0.1072], ["N", 0.1667, 0.6667, 0.1204], ["N", 0.3333, 1.0, 0.1204], ["N", 0.1667, 0.1667, 0.1204], ["N", 0.3333, 0.5, 0.1204], ["N", 0.5, 0.8333, 0.1204], ["N", 0.5, 0.3333, 0.1204], ["N", 0.6667, 0.6667, 0.1204], ["N", 0.8333, 1.0, 0.1204], ["N", 0.6667, 0.1667, 0.1204], ["N", 0.8333, 0.5, 0.1204], ["N", 0.0, 0.8333, 0.1204], ["N", 1.0, 0.3333, 0.1204], ["Ga", 0.1667, 0.6667, 0.1608], ["Ga", 0.3333, 1.0, 0.1608], ["Ga", 0.1667, 0.1667, 0.1608], ["Ga", 0.3333, 0.5, 0.1608], ["Ga", 0.5, 0.8333, 0.1608], ["Ga", 0.5, 0.3333, 0.1608], ["Ga", 0.6667, 0.6667, 0.1608], ["Ga", 0.8333, 1.0, 0.1608], ["Ga", 0.6667, 0.1667, 0.1608], ["Ga", 0.8333, 0.5, 0.1608], ["Ga", 0.0, 0.8333, 0.1608], ["Ga", 1.0, 0.3333, 0.1608], ["N", 0.0, 0.5, 0.174], ["N", 0.1667, 0.8333, 0.174], ["N", 0.0, 0.0, 0.174], ["N", 0.1667, 0.3333, 0.174], ["N", 0.3333, 0.6667, 0.174], ["N", 0.3333, 0.1667, 0.174], ["N", 0.5, 0.5, 0.174], ["N", 0.6667, 0.8333, 0.174], ["N", 0.5, 0.0, 0.174], ["N", 0.6667, 0.3333, 0.174], ["N", 0.8333, 0.6667, 0.174], ["N", 0.8333, 0.1667, 0.174], ["Ga", 0.0, 0.5, 0.2144], ["Ga", 0.1667, 0.8333, 0.2144], ["Ga", 0.0, 0.0, 0.2144], ["Ga", 0.1667, 0.3333, 0.2144], ["Ga", 0.3333, 0.6667, 0.2144], ["Ga", 0.3333, 0.1667, 0.2144], ["Ga", 0.5, 0.5, 0.2144], ["Ga", 0.6667, 0.8333, 0.2144], ["Ga", 0.5, 0.0, 0.2144], ["Ga", 0.6667, 0.3333, 0.2144], ["Ga", 0.8333, 0.6667, 0.2144], ["Ga", 0.8333, 0.1667, 0.2144], ["N", 0.1667, 0.6667, 0.2276], ["N", 0.3333, 1.0, 0.2276], ["N", 0.1667, 0.1667, 0.2276], ["N", 0.3333, 0.5, 0.2276], ["N", 0.5, 0.8333, 0.2276], ["N", 0.5, 0.3333, 0.2276], ["N", 0.6667, 0.6667, 0.2276], ["N", 0.8333, 1.0, 0.2276], ["N", 0.6667, 0.1667, 0.2276], ["N", 0.8333, 0.5, 0.2276], ["N", 0.0, 0.8333, 0.2276], ["N", 1.0, 0.3333, 0.2276], ["H", 0.3333, 1.0, 0.2486], ["H", 0.1667, 0.1667, 0.2486], ["H", 0.3333, 0.5, 0.2486], ["H", 0.5, 0.8333, 0.2486], ["H", 0.6667, 0.6667, 0.2486], ["H", 0.6667, 0.1667, 0.2486], ["H", 0.8333, 0.5, 0.2486], ["H", 0.0, 0.8333, 0.2486], ["H", 1.0, 0.3333, 0.2486], ["N", 0.8307, 0.2256, 0.6691], ["Y", 0.8434, 0.1882, 0.8724], ["O", 0.4737, 0.6116, 0.6742], ["O", 0.9948, 0.7378, 0.79], ["Y", 0.689, 0.6885, 0.9384], ["O", 0.3543, 0.0079, 0.8463], ["Y", 0.4255, 0.9661, 0.764], ["O", 0.1875, 0.1755, 0.791], ["O", 0.6094, 0.3273, 0.6172], ["O", 0.5966, 0.6644, 0.8055], ["O", 0.3749, 0.2866, 0.8543], ["O", 0.8125, 0.5596, 0.6675], ["Y", 0.8529, 0.4972, 0.8635], ["O", 0.9886, 0.485, 0.6211], ["O", 0.2282, 0.3865, 0.6174], ["Sr", 0.8178, 0.6516, 0.7175], ["Y", 0.5185, 0.5098, 0.8373], ["O", 0.5556, 0.385, 0.8077], ["Sr", 0.779, 0.8423, 0.8773], ["Y", 0.9346, 0.1527, 0.7001], ["O", 0.5104, 0.9869, 0.616], ["O", 0.9106, 0.4744, 0.8198], ["O", 0.9189, 0.1932, 0.7835], ["Y", 0.363, 0.0055, 0.9397], ["O", 0.5448, 0.1434, 0.7913], ["Y", 0.4107, 0.3239, 0.6347], ["O", 0.5202, 0.5332, 0.6171], ["Y", 0.8265, 0.7422, 0.8126], ["Y", 0.693, 0.6775, 0.6456], ["N", 0.5625, 0.7747, 0.9135], ["N", 0.2379, 0.4874, 0.9108], ["O", 0.7957, 0.5868, 0.9605], ["O", 0.2411, 0.1036, 0.9137], ["Y", 0.9758, 0.0916, 0.821], ["O", 0.2975, 0.1274, 0.615], ["Y", 0.0259, 0.0298, 0.9348], ["O", 0.5747, 0.3857, 0.9076], ["O", 0.4806, 0.9195, 0.9622], ["Y", 0.5992, 0.8234, 0.7015], ["N", 0.2039, 0.5299, 0.7812], ["O", 0.498, 0.9358, 0.6733], ["N", 0.7887, 0.8834, 0.6715], ["Y", 0.0434, 0.6854, 0.6465], ["O", 0.74, 0.6112, 0.853], ["Sr", 0.0236, 0.6768, 0.9355], ["O", 0.9857, 0.0737, 0.6147], ["Y", 0.3571, 0.0016, 0.642], ["O", 0.2619, 0.9683, 0.7882], ["Y", 0.0371, 0.6019, 0.7639], ["Y", 0.6862, 0.0063, 0.642], ["Y", 0.118, 0.2977, 0.7639], ["O", 0.1276, 0.2525, 0.9609], ["O", 0.0945, 0.1758, 0.6685], ["O", 0.6588, 0.7459, 0.7385], ["Y", 0.6909, 0.3321, 0.9364], ["O", 0.8046, 0.2123, 0.9606], ["O", 0.0059, 0.8965, 0.8396], ["Sr", 0.2495, 0.1353, 0.7009], ["O", 0.7244, 0.0399, 0.7209], ["O", 0.7655, 0.8843, 0.9622], ["Y", 0.3051, 0.6709, 0.8832], ["O", 0.6408, 0.816, 0.6178], ["O", 0.038, 0.0789, 0.7358], ["O", 0.1618, 0.8947, 0.9631], ["N", 0.9094, 0.1156, 0.912], ["O", 0.1189, 0.3552, 0.7199], ["Y", 0.0823, 0.9515, 0.7652], ["Y", 0.6841, 0.0033, 0.9341], ["Y", 0.0023, 0.9633, 0.6496], ["Y", 0.4771, 0.6814, 0.7705], ["O", 0.119, 0.6561, 0.8578], ["O", 0.4441, 0.2116, 0.6685], ["O", 0.6961, 0.2744, 0.8574], ["Y", 0.7223, 0.3538, 0.7931], ["O", 0.8864, 0.4261, 0.9073], ["Sr", 0.57, 0.9828, 0.8252], ["O", 0.8106, 0.1922, 0.6147], ["Sr", 0.3761, 0.6584, 0.6312], ["O", 0.8979, 0.9228, 0.7868], ["Sr", 0.6056, 0.1573, 0.7001], ["N", 0.7808, 0.0104, 0.8457], ["O", 0.2047, 0.8103, 0.6164], ["Y", 0.3693, 0.171, 0.8123], ["N", 0.5664, 0.8964, 0.7782], ["Y", 0.3836, 0.677, 0.9427], ["O", 0.1898, 0.636, 0.6726], ["O", 0.9271, 0.8247, 0.914], ["Sr", 0.1462, 0.9076, 0.8797], ["Y", 0.0215, 0.3473, 0.9344], ["O", 0.0751, 0.7669, 0.7337], ["O", 0.5762, 0.1219, 0.9138], ["Y", 0.1185, 0.4824, 0.8264], ["Y", 0.7758, 0.9858, 0.7611], ["O", 0.0695, 0.5215, 0.963], ["Y", 0.5, 0.2076, 0.8784], ["N", 0.4888, 0.574, 0.9628], ["N", 0.1549, 0.8998, 0.6703], ["Y", 0.2207, 0.3332, 0.8759], ["O", 0.815, 0.4715, 0.7551], ["N", 0.0455, 0.2826, 0.8497], ["O", 0.3289, 0.5342, 0.8511], ["N", 0.4952, 0.222, 0.967], ["Y", 0.1691, 0.8011, 0.8193], ["Y", 0.0172, 0.271, 0.6348], ["Y", 0.2734, 0.538, 0.6982], ["O", 0.886, 0.7374, 0.6206], ["O", 0.3757, 0.0283, 0.7245], ["O", 0.2685, 0.8071, 0.9131], ["Y", 0.7821, 0.3657, 0.6431], ["Sr", 0.3715, 0.3438, 0.9383], ["O", 0.3681, 0.7189, 0.7248], ["Y", 0.2507, 0.8251, 0.7029], ["N", 0.2306, 0.6662, 0.7935]]}, "structure_after_r2scan": {"lattice_angstrom": [[9.567, 5.524, 0.0], [-9.567, 5.524, 0.0], [0.0, 0.0, 48.464]], "sites_fractional": [["Ga", 0.9936, 0.4938, 0.5816], ["Ga", 0.1706, 0.8335, 0.5801], ["Ga", 0.9977, 0.0117, 0.5795], ["Ga", 0.1781, 0.3412, 0.5796], ["Ga", 0.3298, 0.6699, 0.5682], ["Ga", 0.3257, 0.1586, 0.5777], ["Ga", 0.5076, 0.5075, 0.5789], ["Ga", 0.6637, 0.8307, 0.58], ["Ga", 0.5021, 0.0023, 0.5791], ["Ga", 0.6548, 0.3325, 0.58], ["Ga", 0.8441, 0.6808, 0.5822], ["Ga", 0.8266, 0.167, 0.5778], ["N", 0.1568, 0.6607, 0.5652], ["N", 0.3341, 0.997, 0.5652], ["N", 0.1666, 0.1717, 0.5652], ["N", 0.34, 0.5063, 0.5647], ["N", 0.5009, 0.8353, 0.5646], ["N", 0.4912, 0.3332, 0.5656], ["N", 0.675, 0.6713, 0.5662], ["N", 0.8258, 0.9988, 0.5655], ["N", 0.6626, 0.1716, 0.565], ["N", 0.8307, 0.5034, 0.5685], ["N", 0.0076, 0.8447, 0.5672], ["N", 0.0037, 0.3342, 0.5671], ["Ga", 0.1616, 0.6657, 0.5244], ["Ga", 0.3336, 0.9995, 0.5253], ["Ga", 0.1664, 0.1669, 0.5253], ["Ga", 0.3342, 0.4975, 0.5242], ["Ga", 0.5038, 0.8369, 0.5242], ["Ga", 0.499, 0.333, 0.5255], ["Ga", 0.6688, 0.6677, 0.5259], ["Ga", 0.8325, 0.9997, 0.5255], ["Ga", 0.666, 0.1678, 0.5253], ["Ga", 0.8324, 0.5008, 0.5269], ["Ga", 0.0006, 0.835, 0.5264], ["Ga", 0.0008, 0.3338, 0.5261], ["N", 0.0, 0.5, 0.5121], ["N", 0.1667, 0.8333, 0.5121], ["N", 0.0, 0.0, 0.5121], ["N", 0.1667, 0.3333, 0.5121], ["N", 0.3333, 0.6667, 0.5121], ["N", 0.3333, 0.1667, 0.5121], ["N", 0.5, 0.5, 0.5121], ["N", 0.6667, 0.8333, 0.5121], ["N", 0.5, 0.0, 0.5121], ["N", 0.6667, 0.3333, 0.5121], ["N", 0.8333, 0.6667, 0.5121], ["N", 0.8333, 0.1667, 0.5121], ["Ga", 0.0, 0.5, 0.4718], ["Ga", 0.1667, 0.8333, 0.4718], ["Ga", 0.0, 0.0, 0.4718], ["Ga", 0.1667, 0.3333, 0.4718], ["Ga", 0.3333, 0.6667, 0.4718], ["Ga", 0.3333, 0.1667, 0.4718], ["Ga", 0.5, 0.5, 0.4718], ["Ga", 0.6667, 0.8333, 0.4718], ["Ga", 0.5, 0.0, 0.4718], ["Ga", 0.6667, 0.3333, 0.4718], ["Ga", 0.8333, 0.6667, 0.4718], ["Ga", 0.8333, 0.1667, 0.4718], ["N", 0.1667, 0.6667, 0.4586], ["N", 0.3333, 1.0, 0.4586], ["N", 0.1667, 0.1667, 0.4586], ["N", 0.3333, 0.5, 0.4586], ["N", 0.5, 0.8333, 0.4586], ["N", 0.5, 0.3333, 0.4586], ["N", 0.6667, 0.6667, 0.4586], ["N", 0.8333, 1.0, 0.4586], ["N", 0.6667, 0.1667, 0.4586], ["N", 0.8333, 0.5, 0.4586], ["N", 0.0, 0.8333, 0.4586], ["N", 1.0, 0.3333, 0.4586], ["Ga", 0.1667, 0.6667, 0.4182], ["Ga", 0.3333, 1.0, 0.4182], ["Ga", 0.1667, 0.1667, 0.4182], ["Ga", 0.3333, 0.5, 0.4182], ["Ga", 0.5, 0.8333, 0.4182], ["Ga", 0.5, 0.3333, 0.4182], ["Ga", 0.6667, 0.6667, 0.4182], ["Ga", 0.8333, 1.0, 0.4182], ["Ga", 0.6667, 0.1667, 0.4182], ["Ga", 0.8333, 0.5, 0.4182], ["Ga", 0.0, 0.8333, 0.4182], ["Ga", 1.0, 0.3333, 0.4182], ["N", 0.0, 0.5, 0.405], ["N", 0.1667, 0.8333, 0.405], ["N", 0.0, 0.0, 0.405], ["N", 0.1667, 0.3333, 0.405], ["N", 0.3333, 0.6667, 0.405], ["N", 0.3333, 0.1667, 0.405], ["N", 0.5, 0.5, 0.405], ["N", 0.6667, 0.8333, 0.405], ["N", 0.5, 0.0, 0.405], ["N", 0.6667, 0.3333, 0.405], ["N", 0.8333, 0.6667, 0.405], ["N", 0.8333, 0.1667, 0.405], ["Ga", 0.0, 0.5, 0.3646], ["Ga", 0.1667, 0.8333, 0.3646], ["Ga", 0.0, 0.0, 0.3646], ["Ga", 0.1667, 0.3333, 0.3646], ["Ga", 0.3333, 0.6667, 0.3646], ["Ga", 0.3333, 0.1667, 0.3646], ["Ga", 0.5, 0.5, 0.3646], ["Ga", 0.6667, 0.8333, 0.3646], ["Ga", 0.5, 0.0, 0.3646], ["Ga", 0.6667, 0.3333, 0.3646], ["Ga", 0.8333, 0.6667, 0.3646], ["Ga", 0.8333, 0.1667, 0.3646], ["N", 0.1667, 0.6667, 0.3514], ["N", 0.3333, 1.0, 0.3514], ["N", 0.1667, 0.1667, 0.3514], ["N", 0.3333, 0.5, 0.3514], ["N", 0.5, 0.8333, 0.3514], ["N", 0.5, 0.3333, 0.3514], ["N", 0.6667, 0.6667, 0.3514], ["N", 0.8333, 1.0, 0.3514], ["N", 0.6667, 0.1667, 0.3514], ["N", 0.8333, 0.5, 0.3514], ["N", 0.0, 0.8333, 0.3514], ["N", 1.0, 0.3333, 0.3514], ["H", 0.3333, 1.0, 0.3303], ["H", 0.1667, 0.1667, 0.3303], ["H", 0.3333, 0.5, 0.3303], ["H", 0.5, 0.8333, 0.3303], ["H", 0.6667, 0.6667, 0.3303], ["H", 0.6667, 0.1667, 0.3303], ["H", 0.8333, 0.5, 0.3303], ["H", 0.0, 0.8333, 0.3303], ["H", 1.0, 0.3333, 0.3303], ["Ga", 0.0046, 0.4984, 0.9995], ["Ga", 0.1672, 0.8424, 0.0], ["Ga", 0.0015, 0.9962, 0.9956], ["Ga", 0.1616, 0.3168, 0.9984], ["Ga", 0.3312, 0.662, 0.0091], ["Ga", 0.3565, 0.1757, 0.9992], ["Ga", 0.5003, 0.5135, 0.9983], ["Ga", 0.6816, 0.8388, 0.9992], ["Ga", 0.4993, 0.9891, 0.9993], ["Ga", 0.642, 0.3168, 0.9996], ["Ga", 0.8278, 0.6494, 0.9984], ["Ga", 0.8296, 0.1735, 0.9984], ["N", 0.1671, 0.6721, 0.0135], ["N", 0.3399, 0.0006, 0.0132], ["N", 0.1773, 0.1609, 0.0122], ["N", 0.3236, 0.4904, 0.0137], ["N", 0.5059, 0.8273, 0.0135], ["N", 0.5012, 0.3495, 0.0152], ["N", 0.6734, 0.6699, 0.0128], ["N", 0.8382, 0.0103, 0.0126], ["N", 0.6591, 0.1594, 0.0131], ["N", 0.8278, 0.4835, 0.0117], ["N", 0.9921, 0.822, 0.0124], ["N", 0.0022, 0.3306, 0.0124], ["Ga", 0.1641, 0.6677, 0.0543], ["Ga", 0.3344, 0.0007, 0.0534], ["Ga", 0.1681, 0.165, 0.0524], ["Ga", 0.3321, 0.4952, 0.0542], ["Ga", 0.5037, 0.8354, 0.0543], ["Ga", 0.4999, 0.3354, 0.0542], ["Ga", 0.668, 0.6671, 0.053], ["Ga", 0.8352, 0.0024, 0.0527], ["Ga", 0.6664, 0.166, 0.0533], ["Ga", 0.8318, 0.4977, 0.0526], ["Ga", 0.9977, 0.8321, 0.0526], ["Ga", 0.0003, 0.3322, 0.0529], ["N", 0.0, 0.5, 0.0668], ["N", 0.1667, 0.8333, 0.0668], ["N", 0.0, 0.0, 0.0668], ["N", 0.1667, 0.3333, 0.0668], ["N", 0.3333, 0.6667, 0.0668], ["N", 0.3333, 0.1667, 0.0668], ["N", 0.5, 0.5, 0.0668], ["N", 0.6667, 0.8333, 0.0668], ["N", 0.5, 0.0, 0.0668], ["N", 0.6667, 0.3333, 0.0668], ["N", 0.8333, 0.6667, 0.0668], ["N", 0.8333, 0.1667, 0.0668], ["Ga", 0.0, 0.5, 0.1072], ["Ga", 0.1667, 0.8333, 0.1072], ["Ga", 0.0, 0.0, 0.1072], ["Ga", 0.1667, 0.3333, 0.1072], ["Ga", 0.3333, 0.6667, 0.1072], ["Ga", 0.3333, 0.1667, 0.1072], ["Ga", 0.5, 0.5, 0.1072], ["Ga", 0.6667, 0.8333, 0.1072], ["Ga", 0.5, 0.0, 0.1072], ["Ga", 0.6667, 0.3333, 0.1072], ["Ga", 0.8333, 0.6667, 0.1072], ["Ga", 0.8333, 0.1667, 0.1072], ["N", 0.1667, 0.6667, 0.1204], ["N", 0.3333, 1.0, 0.1204], ["N", 0.1667, 0.1667, 0.1204], ["N", 0.3333, 0.5, 0.1204], ["N", 0.5, 0.8333, 0.1204], ["N", 0.5, 0.3333, 0.1204], ["N", 0.6667, 0.6667, 0.1204], ["N", 0.8333, 1.0, 0.1204], ["N", 0.6667, 0.1667, 0.1204], ["N", 0.8333, 0.5, 0.1204], ["N", 0.0, 0.8333, 0.1204], ["N", 1.0, 0.3333, 0.1204], ["Ga", 0.1667, 0.6667, 0.1608], ["Ga", 0.3333, 1.0, 0.1608], ["Ga", 0.1667, 0.1667, 0.1608], ["Ga", 0.3333, 0.5, 0.1608], ["Ga", 0.5, 0.8333, 0.1608], ["Ga", 0.5, 0.3333, 0.1608], ["Ga", 0.6667, 0.6667, 0.1608], ["Ga", 0.8333, 1.0, 0.1608], ["Ga", 0.6667, 0.1667, 0.1608], ["Ga", 0.8333, 0.5, 0.1608], ["Ga", 0.0, 0.8333, 0.1608], ["Ga", 1.0, 0.3333, 0.1608], ["N", 0.0, 0.5, 0.174], ["N", 0.1667, 0.8333, 0.174], ["N", 0.0, 0.0, 0.174], ["N", 0.1667, 0.3333, 0.174], ["N", 0.3333, 0.6667, 0.174], ["N", 0.3333, 0.1667, 0.174], ["N", 0.5, 0.5, 0.174], ["N", 0.6667, 0.8333, 0.174], ["N", 0.5, 0.0, 0.174], ["N", 0.6667, 0.3333, 0.174], ["N", 0.8333, 0.6667, 0.174], ["N", 0.8333, 0.1667, 0.174], ["Ga", 0.0, 0.5, 0.2144], ["Ga", 0.1667, 0.8333, 0.2144], ["Ga", 0.0, 0.0, 0.2144], ["Ga", 0.1667, 0.3333, 0.2144], ["Ga", 0.3333, 0.6667, 0.2144], ["Ga", 0.3333, 0.1667, 0.2144], ["Ga", 0.5, 0.5, 0.2144], ["Ga", 0.6667, 0.8333, 0.2144], ["Ga", 0.5, 0.0, 0.2144], ["Ga", 0.6667, 0.3333, 0.2144], ["Ga", 0.8333, 0.6667, 0.2144], ["Ga", 0.8333, 0.1667, 0.2144], ["N", 0.1667, 0.6667, 0.2276], ["N", 0.3333, 1.0, 0.2276], ["N", 0.1667, 0.1667, 0.2276], ["N", 0.3333, 0.5, 0.2276], ["N", 0.5, 0.8333, 0.2276], ["N", 0.5, 0.3333, 0.2276], ["N", 0.6667, 0.6667, 0.2276], ["N", 0.8333, 1.0, 0.2276], ["N", 0.6667, 0.1667, 0.2276], ["N", 0.8333, 0.5, 0.2276], ["N", 0.0, 0.8333, 0.2276], ["N", 1.0, 0.3333, 0.2276], ["H", 0.3333, 1.0, 0.2486], ["H", 0.1667, 0.1667, 0.2486], ["H", 0.3333, 0.5, 0.2486], ["H", 0.5, 0.8333, 0.2486], ["H", 0.6667, 0.6667, 0.2486], ["H", 0.6667, 0.1667, 0.2486], ["H", 0.8333, 0.5, 0.2486], ["H", 0.0, 0.8333, 0.2486], ["H", 1.0, 0.3333, 0.2486], ["N", 0.8242, 0.2139, 0.6695], ["Y", 0.827, 0.2068, 0.8755], ["O", 0.468, 0.5901, 0.6736], ["O", 0.9671, 0.7408, 0.7805], ["Y", 0.6909, 0.689, 0.9377], ["O", 0.3659, 0.0405, 0.8503], ["Y", 0.3981, 0.9626, 0.7677], ["O", 0.161, 0.1783, 0.7943], ["O", 0.6069, 0.3212, 0.6171], ["O", 0.5718, 0.6566, 0.8041], ["O", 0.3577, 0.2945, 0.8566], ["O", 0.8026, 0.548, 0.6661], ["Y", 0.8313, 0.5134, 0.8653], ["O", 0.9798, 0.4772, 0.6206], ["O", 0.2205, 0.3793, 0.6175], ["Sr", 0.8036, 0.6256, 0.7212], ["Y", 0.4977, 0.5113, 0.8383], ["O", 0.5378, 0.3835, 0.8096], ["Sr", 0.7783, 0.855, 0.8764], ["Y", 0.927, 0.1416, 0.7014], ["O", 0.5061, 0.9817, 0.6163], ["O", 0.9137, 0.5288, 0.8204], ["O", 0.8923, 0.1924, 0.7812], ["Y", 0.367, 0.0103, 0.9396], ["O", 0.5214, 0.1391, 0.7945], ["Y", 0.4103, 0.3176, 0.6366], ["O", 0.5159, 0.523, 0.6169], ["Y", 0.7985, 0.7194, 0.8099], ["Y", 0.688, 0.6654, 0.6464], ["N", 0.5569, 0.7764, 0.911], ["N", 0.2379, 0.4929, 0.911], ["O", 0.7974, 0.5916, 0.9603], ["O", 0.2519, 0.1067, 0.9136], ["Y", 0.937, 0.1141, 0.8206], ["O", 0.3001, 0.1257, 0.6155], ["Y", 0.0339, 0.0368, 0.9338], ["O", 0.5912, 0.4078, 0.9075], ["O", 0.4869, 0.9263, 0.9617], ["Y", 0.5904, 0.8075, 0.7023], ["N", 0.1812, 0.5206, 0.7806], ["O", 0.4906, 0.9224, 0.673], ["N", 0.7801, 0.8716, 0.671], ["Y", 0.0367, 0.6739, 0.6474], ["O", 0.7135, 0.6179, 0.8527], ["Sr", 0.0272, 0.6824, 0.9351], ["O", 0.9857, 0.0648, 0.6152], ["Y", 0.3508, 0.9912, 0.6431], ["O", 0.2367, 0.9657, 0.7928], ["Y", 0.0064, 0.5733, 0.7633], ["Y", 0.6793, 0.9952, 0.643], ["Y", 0.1021, 0.3012, 0.7648], ["O", 0.1411, 0.2714, 0.9601], ["O", 0.0865, 0.1633, 0.6693], ["O", 0.6468, 0.743, 0.7405], ["Y", 0.6975, 0.343, 0.9368], ["O", 0.8061, 0.2127, 0.9605], ["O", 0.986, 0.8454, 0.8389], ["Sr", 0.2351, 0.1127, 0.7026], ["O", 0.7147, 0.0246, 0.7203], ["O", 0.7324, 0.874, 0.9615], ["Y", 0.3218, 0.6832, 0.8849], ["O", 0.6354, 0.8079, 0.6176], ["O", 0.0323, 0.0701, 0.7362], ["O", 0.1769, 0.8827, 0.9628], ["N", 0.9171, 0.1295, 0.9109], ["O", 0.1093, 0.3425, 0.7201], ["Y", 0.0621, 0.9717, 0.7721], ["Y", 0.6878, 0.01, 0.9343], ["Y", 0.9944, 0.9503, 0.6504], ["Y", 0.4463, 0.675, 0.7708], ["O", 0.1537, 0.6868, 0.856], ["O", 0.4386, 0.1979, 0.6695], ["O", 0.6886, 0.3002, 0.8539], ["Y", 0.7033, 0.3451, 0.7996], ["O", 0.8808, 0.4289, 0.9048], ["Sr", 0.5368, 0.9704, 0.8283], ["O", 0.8081, 0.1815, 0.6149], ["Sr", 0.3729, 0.6508, 0.6324], ["O", 0.8697, 0.9245, 0.792], ["Sr", 0.5935, 0.1391, 0.702], ["N", 0.7562, 0.0267, 0.8476], ["O", 0.1964, 0.804, 0.6165], ["Y", 0.3528, 0.1721, 0.8162], ["N", 0.5409, 0.8931, 0.7786], ["Y", 0.3947, 0.6861, 0.9437], ["O", 0.192, 0.6228, 0.6697], ["O", 0.9242, 0.828, 0.9135], ["Sr", 0.1567, 0.9048, 0.8793], ["Y", 0.0251, 0.351, 0.9359], ["O", 0.0461, 0.6768, 0.7245], ["O", 0.5896, 0.1372, 0.9118], ["Y", 0.125, 0.5051, 0.8285], ["Y", 0.7459, 0.9696, 0.7621], ["O", 0.0541, 0.5204, 0.9629], ["Y", 0.4951, 0.2205, 0.8797], ["N", 0.4899, 0.5728, 0.9621], ["N", 0.1477, 0.8874, 0.6706], ["Y", 0.1969, 0.3352, 0.8766], ["O", 0.78, 0.4464, 0.7591], ["N", 0.0243, 0.3007, 0.8497], ["O", 0.3157, 0.5375, 0.851], ["N", 0.4976, 0.2274, 0.9664], ["Y", 0.1153, 0.7743, 0.8174], ["Y", 0.0118, 0.2579, 0.636], ["Y", 0.2634, 0.5175, 0.6968], ["O", 0.8813, 0.7308, 0.6203], ["O", 0.3563, 0.0034, 0.7256], ["O", 0.2727, 0.8159, 0.9121], ["Y", 0.7763, 0.3548, 0.6436], ["Sr", 0.3748, 0.3504, 0.9374], ["O", 0.3641, 0.6962, 0.7223], ["Y", 0.2401, 0.7992, 0.7031], ["N", 0.2138, 0.6621, 0.7898]]}, "definitions": "The barrier for holes is the channel's valence edge less the insulator's, and that for electrons is the insulator's conduction edge less the channel's. By our own rule, the glass's valence edge passes over one filled level for every 20 anions, which in oxides usually puts it 0.2 to 0.7 eV under the highest, and with nitrogen can put it further. Its conduction edge passes over up to as many empty levels that are spread over fewer than ten atoms.", "run_times": ["r²SCAN and HSE06 on the channel's crystal (4 atoms): 11 s on 16 vCPUs (Intel Xeon).", "melt, quench and vibrations of the glass with PET-MAD, 6 runs (100 atoms): 846 to 2,064 s each on 4 vCPUs (AMD EPYC, Intel Xeon).", "r²SCAN relaxation of the glass in the DFT code, 6 runs (100 atoms): 187 to 1,008 s each on 16 vCPUs (Intel Xeon).", "levels of the glass in the DFT code, once with HSE06 and twice with dielectric-dependent PBE0, 6 runs (100 atoms): 358 to 815 s each on 16 vCPUs (Intel Xeon).", "melt and quench of the insulator on the channel with PET-MAD, 10 runs (281 atoms): 1,152 to 2,495 s each on 16 vCPUs (AMD EPYC, Intel Xeon).", "r²SCAN relaxation of the stack in the DFT code, 10 runs (371 atoms): 714 to 1,581 s each on 16 vCPUs (Intel Xeon)."]}